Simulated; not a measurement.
{"formula": "Li2O2", "space_group": "P6_3/mmc", "property": "point defect", "of": {"defect": "F on O's site"}, "method": {"name": "HSE06 supercell at one k-point, with the atoms held where r²SCAN left them after a search in PBEsol, and corrected for its size", "program": "VASP 6.6.1, with our DFT code for the band gap and the permittivities, and pydefect 0.10.1 for the correction", "known_error": "Twenty donors' levels were 0.13 eV from measured ones on average, but the eight deeper than 0.1 eV were 0.3 off and the worst 1.2."}, "notes": ["Charges from +1 to −1 were calculated, in a supercell of 96 atoms whose images lie 9.8 Å apart. There, at one k-point, VASP relaxed seven defect structures with PBEsol, and then, with r²SCAN, the best at each charge that the defect held. A relaxation stops, often at its first step in the second functional, once it is predicted to gain under 4 meV more in the first or 8 meV in the second, and that gain is counted. One that runs out of steps may have up to 50 meV left. The size correction (after Kumagai and Oba) uses a static permittivity of 7.2 to 11.5 by axis.", "Only the nearest neighbours are listed, so longer bonds may be left out.", "The remaining notes are on the crystal's structure and ground state.", "The gap in r²SCAN is typically 20 to 30% too narrow, by our tests."], "caution": "Some of these results are doubtful; see the notes after them.", "values": {"host_band_gap_eV": 4.44, "stable_charges": [0, -1], "further_charges_may_be_stable": true, "transition_levels": [{"charges": "0/-1", "above_valence_band_eV": 1.5, "below_conduction_band_eV": 2.94}]}, "structure": {"cell": {"a": 3.112, "c": 7.595}, "sites": [["Li", "2a", 0, 0, 0], ["Li", "2c", "1/3", "2/3", 0.25], ["O", "4f", "1/3", "2/3", 0.6494]], "relaxed_in": "r²SCAN", "starting_structure": "a calculated one from the Materials Project"}, "ground_state": {"method": "r²SCAN", "program": "our DFT code", "energy_above_hull_meV_per_atom": 0, "magnetic_order": "none"}, "notes_on_the_results": {"notes": ["VASP then ran HSE06 on two of the defect's structures and on the perfect cell, with the atoms held. Those are the states that were stable in r²SCAN or might become so, and the hybrid hasn't tested any other charge. The valence-band top is the perfect cell's highest level, moved by r²SCAN's step from its k-point to the true top, and the gap of 4.4 eV is HSE06's by our DFT code.", "As the Fermi level rises through the gap, the defect's charge goes from 0 to −1. (0/−1) lies 1.50 eV above the valence-band top and 2.94 eV below the conduction-band bottom. No positive state was found to be stable in the gap.", "Counting from the valence-band top, the study from r²SCAN's energies, in the same gap, has (0/−1) at 1.59 eV.", "At a charge of 0, with one unpaired electron and 82% of the atoms' spin on one O, it has 6 Li at 2.01 to 2.04 Å and 1 O at 2.21 Å, where O had 1 O at 1.53 Å and 6 Li at 1.95 to 2.12 Å, and lies 0.3 Å off the site. At a charge of −1, it has 6 Li at 1.91 to 2.07 Å, where O had 1 O at 1.53 Å and 3 Li at 1.95 Å, and lies 0.5 Å off the site.", "The study in r²SCAN has this doubt. By a count of its electrons it could be a donor, but no run at a positive charge gave a state that is counted. r²SCAN's valence band lies above HSE06's, and may cover a donor level. So any level near that band may be wrong, and a positive charge may be stable.", "HSE06 often makes so wide a gap too narrow, by a few tenths of an eV or, in the widest, by over 2 eV, so levels may lie further from one edge or both than is given, and one just inside the true gap may be missed."]}, "run_times": {"this_property": ["Our DFT code, r²SCAN single point (8 atoms, 192 k-points): 2 s on 4 vCPUs (AMD EPYC).", "Our DFT code, HSE06 single point with band energies (8 atoms, 192 k-points, bands at 1 k-point): 17 s on 16 vCPUs (AMD EPYC).", "Our DFT code, r²SCAN single point with band energies (8 atoms, 324 k-points, bands at 4 k-points): 4 s on 4 vCPUs (AMD EPYC).", "Our DFT code, r²SCAN DFPT Γ-point phonons, permittivity and Born charges with their ground state (8 atoms, 324 k-points, 400-point k-mesh for the field's response in a reduced basis): 61 s on 16 vCPUs (Intel Xeon).", "pydefect, finite-size charge corrections, 7 runs: 2 to 3 s each on 4 vCPUs (AMD EPYC), summing to 18 s.", "Its runs, timed or not, include those on the perfect crystal, and the semilocal search for the defect's structures."]}}